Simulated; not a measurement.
{"formula": "Ho2S3", "space_group": "Pnma", "property": "elastic stiffness", "method": {"name": "r²SCAN, from the stresses under strains of about 1% with the atoms relaxed, at 0 K", "program": "our DFT code", "known_error": "In our tests of r²SCAN on semiconductors and insulators without moments, the bulk modulus was typically 6% from the measured one (167 crystals), and the shear modulus 4%, mostly too high (57)."}, "notes": ["The constants are the independent ones, in Voigt's notation, with x along a and y in the plane of a and b.", "The first three moduli are a polycrystal's, as Hill's means of Reuss's and Voigt's bounds, and they give the sound speeds and the Debye temperature. The hydrostatic bulk modulus is a single crystal's, in the limit of zero pressure. The minimum conductivity is Cahill's estimate of what vibrations alone would carry in the same solid fully disordered, at high temperature, and isn't the crystal's.", "An elastically stable crystal can still have unstable vibrations.", "With 4f held in the core, any softening from those electrons' order or their response to a strain is left out. In our tests on 19 such crystals of trivalent lanthanides, eight of them elements, the bulk modulus was typically 4% from the measured one.", "The remaining notes are on the crystal's structure and ground state.", "A real form can lie above another if it is made at high pressure or temperature. DFT can also misrank two forms, as r²SCAN puts rutile above anatase, and hcp Co above bcc.", "Ho is calculated as trivalent, with its 4f electrons held in the core, so their moment and levels are left out. Its PAW file is pslibrary's, regenerated with an added f projector that was set by agreement with VASP."], "caution": "The crystal's structure or ground state is in some doubt; see the notes after the results.", "values": {"bulk_modulus_GPa": 87.4, "shear_modulus_GPa": 47.2, "young_modulus_GPa": 120, "poisson_ratio": 0.27, "elastically_stable": true, "elastic_constants_GPa": {"C11": 164, "C12": 51.7, "C13": 68.0, "C22": 172, "C23": 53.2, "C33": 115, "C44": 56.7, "C55": 47.9, "C66": 44.5}, "density_g_per_cm3": 6.69, "hydrostatic_bulk_modulus_GPa": 86.3, "bulk_modulus_bounds_GPa": [86.3, 88.5], "shear_modulus_bounds_GPa": [46.0, 48.4], "universal_anisotropy_index": 0.28, "bulk_over_shear_modulus": 1.85, "young_moduli_along_x_y_z_GPa": [121, 144, 80.3], "linear_compressibilities_along_x_y_z_per_TPa": [2.78, 3.26, 5.55], "longitudinal_sound_speed_km_per_s": 4.74, "transverse_sound_speed_km_per_s": 2.66, "mean_sound_speed_km_per_s": 2.96, "debye_temperature_K": 318, "minimum_lattice_thermal_conductivity_W_per_m_K": 0.73}, "measured": ["Measured on Ho2S3 (monoclinic, P21/m): density 5.92 g/cm³.", "Measured on Ho2S3 (δ, P21/m): density 6.06 g/cm³."], "structure": {"cell": {"a": 10.563, "b": 3.839, "c": 10.436}, "sites": [["Ho", "4c", 0.0103, 0.25, 0.1867], ["Ho", "4c", 0.1918, 0.25, 0.5039], ["S", "4c", 0.119, 0.25, 0.9443], ["S", "4c", 0.273, 0.25, 0.1949], ["S", "4c", 0.4539, 0.25, 0.873]], "relaxed_in": "r²SCAN", "starting_structure": "a calculated one from the Materials Project"}, "ground_state": {"method": "r²SCAN", "program": "our DFT code", "energy_above_hull_meV_per_atom": 14, "magnetic_order_without_4f_moments": "none"}, "notes_on_the_results": {"notes": ["The remaining notes are on the crystal's structure and ground state.", "The crystal lies 14 meV per atom above another structure of this formula, one built by analogy with a form of Tm₂S₃, in space group Ia-3.", "At its size, the gap in r²SCAN is typically 20 to 40% too narrow, by our tests, and can be under half the real one."]}, "run_times": {"this_property": ["Our DFT code, r²SCAN relaxation in a fixed cell for the elastic constants, 7 runs (20 atoms, 126 k-points): from 23 s (3 steps) to 45 s (4 steps) on 16 vCPUs (AMD EPYC), summing to 4.0 min.", "Our DFT code, r²SCAN single point for the elastic constants (20 atoms, 126 k-points): 9 s on 16 vCPUs (AMD EPYC).", "Together these used 67 vCPU-minutes."]}}